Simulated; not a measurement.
{"formula": "Rb2MgSnCl6", "space_group": "Fm-3m", "property": "spin–orbit splittings at the band edges", "method": {"name": "r²SCAN with spin–orbit coupling", "program": "dft", "known_error": "In our tests on 11 semiconductors with no atom heavier than tellurium, r²SCAN's split-off energies were typically 5% under the measured ones (in Carrier and Wei, arXiv:cond-mat/0403409), while its gaps are usually too narrow, and its spin splittings have had only one test against measurement (Sakano et al., arXiv:1205.3005)."}, "notes": ["The bands, and so the gap, were made self-consistent with spin–orbit coupling, with no atom moved.", "The crystal has an inversion, which with time reversal keeps every level twofold, so no band's spins are split.", "The remaining notes are on the crystal's structure and ground state.", "The gap of a halide in r²SCAN+rVV10 is typically 25 to 35% too narrow, by our tests."], "structure": {"cell": {"a": 10.478}, "sites": [["Rb", "8c", 0.25, 0.25, 0.25], ["Mg", "4a", 0, 0, 0], ["Sn", "4b", 0.5, 0.5, 0.5], ["Cl", "24e", 0.2365, 0, 0]], "relaxed_in": "r²SCAN+rVV10", "starting_structure": "a calculated one from the Open Quantum Materials Database"}, "values": {"r²SCAN_gap_without_the_coupling_eV": 3.41, "r²SCAN_gap_with_the_coupling_eV": 3.37, "valence_top_at": "W", "conduction_bottom_at": "L", "valence_spin_splitting_meV": 0, "valence_spin_splitting_coefficient_α_eV_Å": 0, "conduction_spin_splitting_meV": 0, "conduction_spin_splitting_coefficient_α_eV_Å": 0}, "ground_state": {"method": "r²SCAN+rVV10", "program": "dft", "energy_above_hull_meV_per_atom": 45, "magnetic_order": "none"}, "notes_on_the_results": {"notes": ["Without the coupling, neither edge is a threefold level that lies clear of the other bands, so no split-off energy is given."]}, "run_times": {"this_property": ["r²SCAN single point, 2 runs (10 atoms): 5 s (3×3×3 k-mesh) and 6 s (5×5×5 k-mesh) on 4 vCPUs (Intel Xeon).", "r²SCAN single point with band energies, 2 runs (10 atoms, 3×3×3 k-mesh): 8 s (bands at 13 k-points) and 9 s (bands at 22 k-points) on 4 vCPUs (Intel Xeon).", "r²SCAN+SOC single point with band energies (10 atoms, 3×3×3 k-mesh, with a search for the band edges over many further k-points): 9 s on 16 vCPUs (Intel Xeon).", "Together these used 4.3 vCPU-minutes."]}}